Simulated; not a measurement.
{"formula": "Fe4RhAl5", "space_group": "Pmmm", "property": "altermagnetism and spin splitting", "method": {"name": "r²SCAN", "program": "dft", "known_error": "Its classing of a given order agreed with a second analysis for all 137 antiferromagnets in our tests, so it is as sure as the calculated order and structure."}, "notes": ["These values belong to the calculated collinear order, which may well not be the real one, and another order would have others.", "The remaining notes are on the crystal's structure and ground state.", "r²SCAN puts the magnetic metals Cr, Fe and Co too low in energy beside many of their compounds, so one that has been made can seem unstable, most of all where that element is among its competing phases.", "r²SCAN can give a metal moments that are too large, or that the real one lacks, and can choose the wrong order."], "structure": {"cell": {"a": 2.932, "b": 3.152, "c": 13.673}, "sites": [["Fe", "2q", 0, 0, 0.212], ["Fe", "2q", 0, 0, 0.3956], ["Rh", "1a", 0, 0, 0], ["Al", "1h", 0.5, 0.5, 0.5], ["Al", "2t", 0.5, 0.5, 0.1056], ["Al", "2t", 0.5, 0.5, 0.3022]], "relaxed_in": "r²SCAN", "starting_structure": "a calculated one from the Alexandria database"}, "values": {"is_altermagnet": false, "largest_spin_moment_within_a_sphere_μB": 2.18}, "ground_state": {"method": "r²SCAN", "program": "dft", "energy_above_hull_meV_per_atom": 46, "magnetic_order": "antiferromagnetic"}, "notes_on_the_results": {"notes": ["In the calculated order, spins are parallel out to 2.51 Å, and opposed in all of the Fe2–Fe2 pairs at 2.86 Å and in all of the Fe1–Fe1 pairs at 2.93 Å. An element's sites are numbered as they come in the structure. The real crystal's pattern can be another.", "It isn't an altermagnet, since a translation takes one spin's atoms to the other's, which makes the two spins' bands the same at every k-point. None of the orders that were searched is one.", "The remaining notes are on the crystal's structure and ground state.", "The crystal's relaxation began in space group P4/mmm with 10 atoms in the primitive cell, and didn't keep that symmetry."]}}